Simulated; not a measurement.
{"material": "amorphous Sb₄₄S₅₆", "nominal_atomic_percent": {"S": 56.0, "Sb": 44.0}, "how_its_cells_were_made": "A learned potential (a NEP) cooled 6 melts of about 100 atoms (starting temperature 1200 K) at 0.7 K/ps, under 0.3 GPa, and another, PET-MAD, annealed them. VASP, in r²SCAN+rVV10 without spin, then relaxed each glass's atoms and volume at 0 K. The melts were cooled under a load, which was chosen to bring six trial glasses near their measured densities. So fast a quench leaves more disorder than a real glass has, and the composition may really crystallise or unmix.", "cell": "Number 6 of 6. One cell's values scatter about the glass's.", "atoms_in_the_cell": {"S": 56, "Sb": 44}, "structure": {"method": "A learned potential's quench, last relaxed in r²SCAN+rVV10 by our DFT code.", "cubic_cell_side_angstrom": 14.18, "positions_angstrom": {"S": [[0.11, 9.77, 2.85], [7.57, 5.64, 1.19], [6.15, 4.36, 8.96], [11.6, 12.6, 8.36], [0.24, 11.04, 10.07], [1.76, 2.19, 7.56], [9.08, 12.11, 11.08], [4.88, 13.19, 2.36], [8.34, 13.42, 7.37], [13.41, 10.96, 6.33], [6.23, 8.79, 2.2], [3.02, 7.87, 3.38], [5.01, 12.38, 6.08], [3.03, 6.47, 10.96], [6.71, 8.58, 9.36], [4.32, 7.4, 14.05], [6.57, 13.48, 13.2], [12.1, 13.85, 11.43], [10.05, 13.31, 3.07], [9.32, 10.91, 0.73], [10.11, 8.82, 11.83], [12.33, 0.72, 0.64], [5.81, 8.8, 6.06], [5.7, 11.83, 10.22], [2.48, 6.33, 7.53], [0.89, 0.69, 10.69], [9.94, 5.21, 6.62], [3.38, 10.01, 8.34], [0.25, 3.23, 13.45], [9.35, 9.86, 7.49], [11.04, 3.19, 9.74], [2.48, 1.36, 4.15], [9.21, 1.54, 12.17], [8.0, 1.2, 1.53], [13.3, 6.69, 4.61], [6.69, 5.7, 4.69], [2.94, 3.89, 1.74], [10.17, 6.09, 3.31], [14.01, 13.34, 3.44], [12.99, 9.26, 14.01], [0.42, 6.57, 1.08], [11.11, 9.85, 3.96], [8.59, 5.4, 11.8], [13.26, 7.56, 10.73], [10.62, 3.98, 0.2], [13.53, 3.49, 2.58], [7.79, 11.11, 4.13], [13.29, 4.58, 7.27], [5.6, 1.65, 6.88], [2.87, 0.58, 13.49], [0.42, 4.2, 10.28], [6.96, 9.77, 12.67], [5.26, 4.08, 12.66], [3.9, 11.28, 13.51], [4.8, 1.17, 10.56], [5.89, 2.35, 3.32]], "Sb": [[10.1, 11.94, 6.37], [1.07, 9.75, 5.22], [8.29, 4.48, 3.23], [2.72, 4.62, 9.23], [3.85, 3.38, 4.02], [13.03, 0.37, 5.34], [6.27, 5.69, 11.06], [6.72, 14.04, 5.56], [0.75, 2.63, 5.36], [7.98, 7.48, 5.89], [11.43, 11.5, 2.17], [0.52, 1.78, 1.22], [11.34, 5.3, 8.69], [11.33, 1.24, 2.9], [1.06, 8.9, 11.17], [0.67, 12.88, 7.07], [6.65, 1.93, 9.08], [13.66, 2.51, 8.73], [8.75, 8.7, 13.93], [8.9, 13.92, 13.89], [5.41, 10.54, 4.26], [12.11, 10.38, 9.45], [10.13, 14.09, 10.04], [5.04, 6.66, 2.17], [8.76, 8.87, 3.38], [11.62, 2.35, 12.78], [11.96, 7.46, 12.84], [2.16, 9.13, 1.48], [1.12, 5.26, 3.04], [1.46, 8.47, 8.33], [8.25, 3.82, 13.68], [12.74, 7.8, 2.3], [11.27, 11.42, 12.04], [11.65, 4.8, 4.88], [2.07, 2.41, 11.92], [1.97, 12.42, 4.58], [6.92, 10.49, 7.78], [3.2, 5.39, 13.19], [4.72, 9.56, 10.4], [3.8, 13.33, 9.57], [6.22, 11.31, 0.28], [2.08, 12.98, 11.97], [2.79, 12.16, 1.45], [5.57, 1.09, 1.06]]}}, "density": {"method": "The volume that VASP's r²SCAN+rVV10 gave after the learned potential's quench.", "known_error": "It was about 4% under the measured density in 32 chalcogenide glasses and films.", "g_per_cm3": 4.17}, "thermal_conductivity": {"method": "Calculated by the harmonic theory of Allen and Feldman, in r²SCAN+rVV10 without spin, by our plane-wave PAW DFT code. That relaxed the cell's atoms again at its volume, to 0.003 eV/Å, and found its force constants by perturbation theory, at 300 eV and Γ. They were interpolated to 4×4×4 wavevectors, with the long-ranged forces of the Born charges. A mode's diffusivity sums its couplings to the others by the heat flux, and we gave that sum's delta function a Gaussian's standard deviation of 0.45 meV, which is four spacings of the lower half of the modes. The modes have Bose–Einstein statistics, and the structure is frozen at every temperature. Anharmonicity, the long free paths of sound waves, any electrons' heat and a film's interfaces are left out.", "known_error": "It usually reads low, and it failed its check on changes. For about 35 chalcogenide glasses and films at room temperature, it gave a median of about 0.75 of the measured value, and 0.6 to 1.15 for eight in ten. Most bulk selenides read about 0.7, as did Ge₂Sb₂Te₅, the best-measured film, while one laboratory's films and two Te-rich glasses mostly read high. It followed the changes among bulk Ge–Ga–Se glasses, but among like tellurides it did worse than assuming none. Other temperatures are unchecked, and many such glasses soften or crystallise below 600 K.", "cautions": ["Some of these results are doubtful; see the notes after them."], "at_300_k_w_per_m_k": 0.209, "along_x_y_and_z_at_300_k_w_per_m_k": [0.223, 0.198, 0.206], "by_temperature_w_per_m_k": {"100 K": 0.164, "150 K": 0.187, "200 K": 0.199, "250 K": 0.205, "300 K": 0.209, "400 K": 0.213, "500 K": 0.215, "600 K": 0.216}, "notes_on_the_results": {"cautions": ["In this cell, some interpolated modes away from Γ are imaginary, and are left out."]}}, "dielectric_response": {"method": "Perturbation theory in r²SCAN+rVV10 by our DFT code, on one shifted k-point, with the ions' part from the harmonic modes at Γ. One soft mode can dominate that part in a cell.", "known_error": "These weren't checked against measurements, and defect levels in a quenched cell's gap can inflate them. In 99 chalcogenide cells the electronic constant was a median 6% above that of a method in VASP, and the static one 9%. In this cell, the program warned that the k-points may be too few for this response.", "electronic_dielectric_constant": 9.59, "static_dielectric_constant": 25.7, "mean_born_charges_e": {"S": -2.24, "Sb": 2.85}}, "run_times": ["r²SCAN+rVV10 relaxation, perturbation theory with a field and Allen–Feldman sums in our DFT code (100 atoms): 701 s on 16 vCPUs (AMD EPYC)."]}